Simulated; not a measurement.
{"formula": "Y5Zn", "space_group": "P4/mmm", "property": "altermagnetism and spin splitting", "method": {"name": "r²SCAN", "program": "dft", "known_error": "Its classing of a given order agreed with a second analysis for all 137 antiferromagnets in our tests, so it is as sure as the calculated order and structure."}, "notes": ["The remaining notes are on the crystal's structure and ground state.", "r²SCAN can give a metal moments that are too large, or that the real one lacks, and can choose the wrong order."], "values": {"is_altermagnet": false, "largest_spin_moment_within_a_sphere_μB": 0.59}, "structure": {"cell": {"a": 3.643, "c": 13.527}, "sites": [["Y", "1a", 0, 0, 0], ["Y", "2g", 0, 0, 0.3705], ["Y", "2h", 0.5, 0.5, 0.1869], ["Zn", "1d", 0.5, 0.5, 0.5]], "relaxed_in": "r²SCAN", "starting_structure": "a calculated one from the Alexandria database"}, "ground_state": {"method": "r²SCAN", "program": "dft", "energy_above_hull_meV_per_atom": 51, "magnetic_order": "antiferromagnetic"}, "notes_on_the_results": {"notes": ["In the calculated order, spins are parallel out to 13.13 Å, and opposed in all of the Y1–Y1 pairs at 13.53 Å and in all at 14.01 Å. That leaves out the Y atoms with smaller moments. An element's sites are numbered as they come in the structure. The real crystal's pattern can be another.", "It isn't an altermagnet, since a translation takes one spin's atoms to the other's, which makes the two spins' bands the same at every k-point. None of the orders that were searched is one."]}}